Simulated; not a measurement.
{"what": "Modifying a surface, as before an etch: added H, on bare Nb(110)", "coverage": "1 H atom in the cell, which is 1.1 per nm², or 1/12 for each (1×1) cell of the unreconstructed face", "series": "The coverage changes, through 1, 3, 4, 6, 9, 12, 18 and 24 in the cell.", "method": "Plane-wave PAW DFT in our DFT code, with a smooth cutoff centred on 570 eV, a shifted 3×4 mesh, a dipole correction, and Gaussian smearing of 0.2 eV, extrapolated to zero. Slabs and gases were relaxed in r²SCAN+rVV10. RPBE and rev-vdW-DF2 are single points on the r²SCAN+rVV10 structures and lattice, and of those only rev-vdW-DF2 has dispersion. The cell keeps the untreated lattice, so a modified layer can be strained. Energies have no zero-point, thermal or spin–orbit terms, and none is a barrier. Each slab's energy had a search for lower electronic states, spin-polarised ones included. Each gas is the lowest of a few shapes, in each functional's own lowest spin, which needn't be the measured ground state.", "starting_surface": "Nb₆₀, over 92.1 Å². The slab was cut from the bulk crystal, with 5 atomic layers. The lowest 2 are held at the bulk's places.", "search": "Basin hopping with short anneals, on the learned potentials PET-MAD-XS and PET-MAD-S (1.6), which have no spin, tried 6,321 structures, with the added atoms on the surface, in its bonds and beneath it. The lowest structures with other added elements were also tried here, first on a learned potential. The surface's own atoms could move, but none was added or lost. A structure didn't count if a molecule had come off (but for a hydride that hydrogen bonds hold), if two like added atoms had bonded, if one lay among the held atoms, or if it stood over 6 Å above the starting top. DFT calculated 7 of them and relaxed 2, with PET-MAD-S choosing the optimiser's steps. DFT ranked them without spin, apart from the few that had a search for lower states. The lowest in this cell needn't be the real surface's form, nor one that it can reach.", "known_errors": "This kind's check against measurements passed for structures, and missed for energies and levels. In r²SCAN+rVV10, 25 bond lengths of adatoms on metals, Si and Ge were off by a mean 1.3% (0.03 Å), and the commonest site was right in all 30 layers, though for I on Ni(100) the lowest structure was a rebuilt one, and not the measured overlayer. It overbound H, O, Cl and I on metals by a mean 12% of the bond to the free atom (0.41 eV in 14 cases, against a mark of 8%), and by 28% in the four with a halogen. On those 14, rev-vdW-DF2 erred by 12% and RPBE by 5%. They take the lowest calculated coverage, which can be below the measured one. In r²SCAN+rVV10, eight changes of a work function, ionisation energy or electron affinity were off by a mean 38% (0.51 eV, against a mark of 25%), and 11 of 12 measured signs were right. The largest error was 87% (2.6 eV), for O on diamond, where the search found a rebuilt layer that the real surface needn't have. Against nine measured enthalpies of reactions among main-group gases, the bare electronic energies were off by a mean 2% (0.16 eV) in r²SCAN+rVV10, 8% in RPBE, 5% in rev-vdW-DF2 and 2% in HSE06. Against four of tungsten's fluorides, which also lack spin–orbit coupling, r²SCAN+rVV10 overbound by a mean 7% (0.9 eV). Removal energies haven't been checked against measurements, and aren't etch rates. They can jump by several eV between coverages, with how well the hole heals. Of about 1,600 whose remaining atoms another calculation also reached, a fifth were over 10% lower with the rest in its lowest known form. RPBE's removal energies can be far below the others'. In one test each on Si, TiN and HfO₂, relaxing the slabs in RPBE at its own volume raised them by 1, 5 and 19% (up to 0.65 eV), which closed under a fifth of that difference. A second search, twice as hard and from another seed, ended over 0.05 eV a cell above or below the first in 3 of 78 plain overlayers, and in 33 of 76 rebuilt layers. Those 33 differed by a median 3% of the mean reaction energy (0.04 eV), and four by over 10%. On the same structures and one k-point, VASP differed from our DFT code by a mean 0.7% in both 173 reaction energies (0.01 eV) and 100 removal energies (0.03 eV).", "lowest_structure_in_r²SCAN+rVV10": "The added atoms lie on the surface, and break none of its back bonds.", "reaction_energies_eV (negative is downhill)": [{"reaction": "1/2 H₂(g) → H(surface)", "mean_from_the_starting_surface": {"r²SCAN+rVV10": -1.07, "RPBE": -0.81, "rev-vdW-DF2": -0.93}, "methods_on_its_sign": "they agree"}, {"reaction": "H(g) → H(surface)", "mean_from_the_starting_surface": {"r²SCAN+rVV10": -3.41, "RPBE": -3.1, "rev-vdW-DF2": -3.36}, "methods_on_its_sign": "they agree"}], "taking_off_an_atom": {"about": "The energy to take one atom of the surface into the gas, alone or with ligands from within 5 Å. PET-MAD-S ranked up to 12 unlike atoms that have enough within that reach, mostly with only their own and the nearest others, and DFT relaxed what the easiest of those left behind. That had no further search, so each value is an upper bound on its reaction's energy in this cell. A lone atom was taken from a modified site. Bonds and moves are net changes, since a like atom can drop into the hole. Only these products were tried.", "from_this_surface": [{"leaves_as": "Nb(g)", "its_unpaired_electrons_in_r²SCAN+rVV10": 5, "energy_eV": {"r²SCAN+rVV10": 8.32, "RPBE": 7.8, "rev-vdW-DF2": 8.85}, "methods_on_the_sign": "they agree", "bonds_cut": {"Nb–Nb": 6, "Nb–H": 1}, "atoms_tried": 1, "largest_move_of_the_rest_Å": 0.64}], "from_the_starting_surface": [{"leaves_as": "Nb(g)", "its_unpaired_electrons_in_r²SCAN+rVV10": 5, "energy_eV": {"r²SCAN+rVV10": 8.08, "RPBE": 7.62, "rev-vdW-DF2": 8.63}, "methods_on_the_sign": "they agree", "bonds_cut": {"Nb–Nb": 6}, "atoms_tried": 2, "largest_move_of_the_rest_Å": 0.13}]}, "the_modified_layer": {"about": "All in r²SCAN+rVV10, as means over each group. For the surface's own atoms, two numbers are the values before and after the modification. Bonds are judged by distance. A back bond joins two of the starting surface's atoms, other than H and terminal groups, and counts as broken once it's 25% longer or another atom has gone into it. ICOHP (more negative for a stronger covalent bond, and not a bond energy) and the bond order ICOBI come from our DFT code's own, still provisional projection, and compare only between bonds of the same elements. Bader's charges are left out where their basins are in doubt. Löwdin's depend on the projection, and show only trends.", "added_atoms": [{"atoms": "1 H, bonded to 3 Nb", "height_over_those_Å": 1.05, "Bader_charge_e": -0.61, "Löwdin_charge_e": -0.24, "H–Nb": {"length_Å": 2.041, "ICOHP_eV": -1.66, "ICOBI": 0.25}}], "lowest_and_highest_added_atom_over_the_starting_top_Å": [1.08, 1.08], "mean_distance_to_the_nearest_like_added_atom_Å": {"H": 9.32}, "the_surface's_atoms": [{"atoms": "3 Nb, bonded to 1 H of the added atoms", "rise_Å": 0.03, "Bader_charge_e": [-0.1, 0.13], "change_of_Löwdin_charge_e": 0.1, "back_bonds_an_atom": {"before": 6.0, "kept": 6.0}, "kept_back_bonds": {"to": "Nb", "length_Å": [2.827, 2.842], "ICOHP_eV": [-2.13, -2.02], "ICOBI": [0.602, 0.571]}}], "broken_back_bonds_in_the_cell": 0}, "levels_eV": {"work_function_before_and_after": {"r²SCAN+rVV10": [4.69, 4.66], "RPBE": [4.38, 4.36], "rev-vdW-DF2": [4.72, 4.7]}, "its_change": {"r²SCAN+rVV10": -0.03, "RPBE": -0.02, "rev-vdW-DF2": -0.02}}, "other_structures": {"others_that_r²SCAN+rVV10_relaxed_to_within_0.01_to_0.2_eV_a_cell": 0, "some_with_other_sites_or_bonds (which needn't be the next lowest)": [{"r²SCAN+rVV10_energy_above_this_one_eV_a_cell": 0.53, "added_atoms": "1 H bonded to 4 Nb, with at least one of those over 0.6 Å above it. Broken bonds of the surface's own: 0."}]}, "structure": {"about": "Relaxed in r²SCAN+rVV10, in Cartesian Å, and without its 36 deepest atoms.", "cell": [[10.925, 0.0, 0.0], [-3.973, 8.427, 0.0], [0.0, 0.0, 29.0]], "added": ["H 5.19 0.57 12.30"], "others": ["Nb 0.01 7.73 11.26", "Nb 6.94 0.70 11.26", "Nb 4.96 4.94 11.22", "Nb 1.97 3.53 11.22", "Nb 2.49 6.30 11.22", "Nb 4.45 2.14 11.22", "Nb 9.94 2.08 11.22", "Nb 5.47 7.73 11.22", "Nb -2.97 6.29 11.22", "Nb -0.50 4.91 11.22", "Nb 7.45 3.50 11.21", "Nb 1.50 0.69 11.21", "Nb 5.46 0.01 9.00", "Nb 3.97 7.04 8.99", "Nb 0.99 5.63 8.99", "Nb 5.96 2.81 8.99", "Nb 2.98 1.41 8.99", "Nb 0.50 2.80 8.98", "Nb 6.46 5.61 8.98", "Nb 3.47 4.23 8.98", "Nb -3.97 8.42 8.97", "Nb 8.94 4.20 8.97", "Nb 8.45 1.40 8.97", "Nb -1.50 7.01 8.97"]}, "run_times": ["r²SCAN+rVV10 relaxation of the starting surface in our DFT code, with other functionals' single points (60 atoms): 4,044 s on 16 vCPUs (Intel Xeon).", "r²SCAN+rVV10 relaxations of a gas in our DFT code, with other functionals' single points, 3 runs (1 to 2 atoms): 29 to 966 s each on 8 vCPUs (AMD EPYC).", "relaxations with the treatment undone, on the learned potential PET-MAD-S (1.6): 21 s on 32 vCPUs (AMD EPYC).", "r²SCAN+rVV10 relaxations of the surfaces that products leave behind, in our DFT code, with other functionals' single points, 2 runs (59 to 60 atoms): 915 to 1,512 s each on 32 vCPUs (AMD EPYC, Intel Xeon 6975P-C).", "basin hopping on the learned potentials PET-MAD-XS and PET-MAD-S (1.6), 2 runs (61 atoms): 608 to 760 s each on 16 vCPUs (AMD EPYC).", "r²SCAN+rVV10 relaxations of a coverage's candidates in our DFT code, with other functionals' single points (61 atoms): 1,578 s on 32 vCPUs (AMD EPYC).", "relaxations with a learned potential, and not DFT (61 atoms): 1 s on one shared H100."]}